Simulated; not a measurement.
{"formula": "AgIn3P2Te2", "space_group": "P-4m2", "property": "surface energy and band edges", "of": {"face": "(1 1 4)", "termination": "In, with PTe at 0.12 Å beneath it as cut"}, "method": {"name": "r²SCAN+rVV10 on a slab, with HSE06 for the band edges that are marked so", "program": "dft", "known_error": "In our tests on ten faces, ionisation energies were on average 0.4 eV off in HSE06 and 0.8 in r²SCAN, and up to 1.1 and 1.7 too low (MgO), and seven faces' affinities 0.3 and 0.4 eV off on average, and up to 0.9 and 1.2; the surface energy is untested."}, "notes": ["The cut breaks 3.8 In–P (2.57 to 2.58 Å), 1.9 Ag–Te (2.75 Å) and 1.9 In–Te (2.78 Å) bonds per nm², for the two new faces together.", "The slab is bare and stoichiometric. A learned potential (PET-OMat) chose its cut and starting positions, from which r²SCAN+rVV10 relaxed it, with its middle held. A reconstruction may have been missed.", "The remaining notes are on the crystal's structure and ground state.", "The ground state's two gaps alone don't show whether spin–orbit coupling has inverted the bands.", "r²SCAN+rVV10 puts Cu's and Ag's filled d levels too high, so such a compound's gap is typically 0.6 to 1.1 eV too narrow, and can close.", "With spin–orbit coupling a gap in r²SCAN+rVV10 is usually too narrow, unless the bands are inverted, so it needn't be nearer the real one than the gap without."], "caution": "Some of these results are doubtful; see the notes after them.", "structure": {"cell": {"a": 4.301, "c": 12.629}, "sites": [["Ag", "1a", 0, 0, 0], ["In", "1d", 0, 0, 0.5], ["In", "2f", 0.5, 0.5, 0.2755], ["P", "2g", 0, 0.5, 0.3877], ["Te", "2g", 0, 0.5, 0.8642]], "relaxed_in": "r²SCAN+rVV10", "starting_structure": "a calculated one, made by putting other elements into a structure from the Materials Project or the Crystallography Open Database and relaxing it with the learned potential PET-OMat", "slab": {"atoms": 64, "thickness_A": 17.5, "surface_cell": {"a": 6.08, "b": 17.54, "gamma": 90.0}}}, "values": {"surface_energy_J_per_m2": 0.57, "ionisation_energy_eV": 4.98, "electron_affinity_eV": 4.65, "ionisation_energy_hse06_eV": 5.23, "electron_affinity_hse06_eV": 4.5, "gap_at_face_eV": 0.33, "tensile_surface_stress_averaged_over_directions_N_per_m": 0.6, "outer_atoms_move_out_from_slab_middle_A": {"In": -0.63}}, "ground_state": {"method": "r²SCAN+rVV10", "program": "dft", "energy_above_hull_meV_per_atom": 25, "magnetic_order": "none"}, "notes_on_the_results": {"notes": ["Relaxing forms new Ag–Ag bonds of 3.02 Å.", "The values leave out spin–orbit coupling, which takes the crystal's gap from 0.33 to 0.21 eV, and can move both band edges. If it inverts the bands, the real face may have states that cross the gap."]}, "run_times": {"this_property": ["The learned potential PET-OMat, first guess at the structure, which DFT may not use (8 atoms): 13 s on 4 vCPUs (Intel Xeon).", "The learned potential PET-OMat, screening and relaxations of candidate slabs, 2 runs (at most 128 atoms): 58 s (1 face) and 4.4 min (14 faces) on 16 vCPUs.", "r²SCAN+rVV10 relaxation in a fixed cell, 2 runs (16 k-points, cell with vacuum): 27 s (16 atoms, 5 steps) and 53 s (32 atoms, 6 steps) on 4 vCPUs.", "r²SCAN+rVV10 relaxation in a fixed cell, 2 runs (8 k-points, cell with vacuum): 64 s (40 atoms, 5 steps) and 2.1 min (64 atoms, 7 steps) on 16 vCPUs (AMD EPYC).", "r²SCAN+rVV10 single point, 6 runs: from 15 s (16 atoms, 9 k-points, cell with vacuum) to 3.1 min (40 atoms, 10 k-points, cell with vacuum) on 4 vCPUs, summing to 5.8 min.", "r²SCAN+rVV10 single point (64 atoms, 10 k-points, cell with vacuum): 5 s on one H100 GPU.", "r²SCAN+rVV10 single point with band energies (32 atoms, 25 k-points, bands at 10 k-points, cell with vacuum): 2.5 min on 4 vCPUs (Intel Xeon Platinum 8259CL).", "r²SCAN+rVV10 single point with band energies (64 atoms, 10 k-points, bands at 14 k-points, cell with vacuum): 3.1 min on 16 vCPUs (Intel Xeon).", "HSE06 single point with band energies (8 atoms, 147 k-points, bands at 4 k-points): 37 s on 16 vCPUs (Intel Xeon).", "HSE06 single point, 2 runs: 1.7 min (8 atoms, 147 k-points) and 2.1 min (16 atoms, 9 k-points, cell with vacuum) on 16 vCPUs (AMD EPYC).", "r²SCAN+rVV10 single point with band energies (8 atoms, 147 k-points, bands at 1 k-point): 11 s on 4 vCPUs (Intel Xeon 6975P-C).", "r²SCAN+rVV10 single point (40 atoms, 3 k-points, cell with vacuum): 21 s on 16 vCPUs (Intel Xeon).", "HSE06 single point (40 atoms, 3 k-points, cell with vacuum): 2.9 min on 16 vCPUs (Intel Xeon).", "Together these used 5.8 vCPU-hours and 5 s of an H100.", "These runs were for 2 cuts of its faces together."]}}